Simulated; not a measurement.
{"formula": "Ag7SbTe6", "space_group": "R3", "property": "Bader charges", "method": {"name": "r²SCAN+rVV10, with Bader's analysis of the density", "program": "our DFT code", "known_error": "In our tests on over 100 crystals, our DFT code's and VASP's mean charges of an element differed by 0.01 e in the median, and by about 0.3 e at most, in perchlorates, where our DFT code's match a calculation with all the electrons."}, "notes": ["Sites are numbered by element in the order of the structure's list, and are given only where an element's atoms differ by 0.05 e or more.", "A Bader charge is not an oxidation state: in a salt it's usually smaller, and in an alloy it also counts how the atoms share the space.", "Our own script averages the atoms' charges, and gives any maximum of the density on a bond between two like atoms of a non-metal or metalloid to those atoms.", "Electrons between the atoms, as in an electride, count as an atom's unless the density has a maximum there.", "The values leave out spin–orbit coupling."], "structure": {"cell": {"a": 7.488, "c": 22.611}, "sites": [["Ag", "3a", 0, 0, 0], ["Ag", "9b", 0.0041, 0.3111, 0.531], ["Ag", "9b", 0.0158, 0.6919, 0.8009], ["Sb", "3a", 0, 0, 0.6653], ["Te", "9b", -0.0044, 0.6546, 0.5937], ["Te", "9b", -0.0031, 0.3425, 0.7386]], "relaxed_in": "r²SCAN+rVV10", "starting_structure": "a calculated one from the Alexandria database"}, "values": {"mean_charges_e": {"Ag": 0.15, "Sb": 0.62, "Te": -0.28}, "charges_of_unlike_sites_e": {"Ag1": 0.25, "Ag2": 0.13, "Ag3": 0.13}, "mean_basin_volumes_Å3": {"Ag": 20.7, "Sb": 24.5, "Te": 32.8}}, "ground_state": {"method": "r²SCAN+rVV10", "program": "our DFT code", "energy_above_hull_meV_per_atom": 59, "magnetic_order": "none"}, "notes_on_the_results": {"notes": ["The remaining notes are on the crystal's structure and ground state.", "The ground state's Fermi level lies about 0.3 eV below a gap of about 1.0 eV, with 2 holes between them for every 14 atoms."]}, "run_times": {"this_property": ["Our DFT code, r²SCAN+rVV10 single point with Bader charges (14 atoms, 245 k-points): 35 s on 16 vCPUs (AMD EPYC)."]}}